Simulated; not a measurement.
{"formula": "LaNiZn2Ga", "space_group": "P4/mmm", "property": "relaxed structure and formation energy", "method": {"name": "r²SCAN", "program": "dft", "known_error": "On alloys and other crystals with few anions or none in our tests, it missed measured formation enthalpies by 0.05 eV per atom and volumes by 1.5% on average. Its competing phases and elements may have used any of our builds. Put on one zero, their energies agreed within 0.13 meV per atom in nine of ten, but about one magnetic run in fifty ended in another state."}, "notes": ["A learned potential took the relaxation's first steps, and DFT finished it. No distortion of lower symmetry was looked for, except any that an order of spins or orbitals brings, so the crystal may be unstable against one.", "The hull is built from a list of measured and predicted phases of these elements, in the same method. Most of those were relaxed by a learned potential and then loosely by DFT, which in a few left the potential's cell as it was.", "In our tests the cohesive energies of 22 transition metals missed by 0.4 eV per atom on average, and a compound carries its elements' errors in proportion.", "The states at the Fermi level are averaged over about 0.1 eV.", "Our list of phases has no other structure of this formula, so none was compared."], "values": {"formation_energy_eV_per_atom": -0.401, "energy_above_hull_meV_per_atom": 91, "cohesive_energy_eV_per_atom": 3.27, "band_gap_eV": 0.0, "states_at_fermi_level_per_eV_per_atom": 0.25, "unenhanced_sommerfeld_coefficient_mJ_per_K2_per_mol_of_atoms": 0.6, "density_g_per_cm3": 6.9, "volume_Å3_per_atom": 19.16, "magnetic_order": "none", "dimensions_of_bonding": 3, "is_polar": false, "nearest_neighbours_Å": {"Ni–Ga": 2.27, "Ni–Zn": 2.3, "La–Zn": 3.23}, "neighbours": {"La": "8 Zn at 3.23 Å and 4 Ga at 3.25 Å [cuboctahedron]", "Ni": "2 Ga at 2.27 Å and 4 Zn at 2.30 Å", "Zn": "2 Ni at 2.30 Å (180° apart), 4 La at 3.23 Å and 4 Ga at 3.23 Å", "Ga": "2 Ni at 2.27 Å (180° apart), 8 Zn at 3.23 Å and 4 La at 3.25 Å"}, "shortest_distances_of_other_pairs_Å": {"Zn–Zn": 3.25, "La–Ni": 3.96}, "lowest_mixture_of_other_formulas": [{"formula": "LaNi3Zn2", "space_group": "P6/mmm", "share_of_atoms": 0.353, "formation_energy_eV_per_atom": -0.365, "structure_is_by_analogy": true}, {"formula": "LaZn3Ga", "space_group": "I4mm", "share_of_atoms": 0.294, "formation_energy_eV_per_atom": -0.495, "structure_is_from": "Alexandria"}, {"formula": "LaGa2", "space_group": "P6/mmm", "share_of_atoms": 0.212, "formation_energy_eV_per_atom": -0.819, "structure_is_from": "the Materials Project"}, {"formula": "LaNi2Zn9", "space_group": "I4_1/amd", "share_of_atoms": 0.141, "formation_energy_eV_per_atom": -0.315, "structure_is_from": "Alexandria"}], "energy_above_that_mixture_meV_per_atom": 91}, "structure": {"cell": {"a": 4.597, "c": 4.533}, "sites": [["La", "1a", 0, 0, 0], ["Ni", "1d", 0.5, 0.5, 0.5], ["Zn", "2e", 0, 0.5, 0.5], ["Ga", "1c", 0.5, 0.5, 0]], "relaxed_in": "r²SCAN", "before_relaxation": {"source": "a calculated one from the Alexandria database", "space_group": "P4/mmm", "cell": {"a": 4.644, "c": 4.579}, "sites": [["La", "1a", 0, 0, 0], ["Ni", "1d", 0.5, 0.5, 0.5], ["Zn", "2e", 0, 0.5, 0.5], ["Ga", "1c", 0.5, 0.5, 0]]}}, "notes_on_the_results": {"notes": ["The formation energy is relative to double hcp La, ferromagnetic fcc Ni, hcp Zn and α-Ga.", "No lower state came from starting with parallel or opposed spins.", "Its electrons could fill whole bands, but these overlap the next by at least 0.70 eV."]}, "run_times": {"relaxation_and_ground_state": ["The learned potential PET-OMat, first guess at the structure, which DFT may not use (5 atoms): 11 s on 4 vCPUs (AMD EPYC).", "r²SCAN single point, 12 runs: from 6 s (5 atoms, 320 k-points, light settings) to 28 s (10 atoms, 192 k-points, spin-polarised, light settings) on 4 vCPUs (Intel Xeon), summing to 2.9 min.", "r²SCAN relaxation (5 atoms, 392 k-points, 5 steps): 12 s on 4 vCPUs (Intel Xeon).", "r²SCAN single point with band energies (5 atoms, 432 k-points, bands at 210 k-points): 15 s on 4 vCPUs (Intel Xeon).", "Together these used 14 vCPU-minutes."]}}